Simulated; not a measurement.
{"step": "SiH4* → SiH3* + H*", "face": "NbSi₂(10-12)", "about": "Part of a network of reactions for the thermal atomic layer deposition of NbSi2 on itself. The slab was cut from the crystal at rev-vdW-DF2's lattice (a = 4.810, c = 6.607 Å), and is 7.6 Å thick, with its lowest 52% of atoms held and Si outermost. In rev-vdW-DF2 it had the lowest surface energy, by only 1 to 3%, of 24 endings of 6 low-index faces that aren't polar, each in its smallest cell, at chemical potentials midway between those of the film's equilibria with its two neighbouring solids. In rev-vdW-DF2's tests of this slab with Cl, CO and an adatom, a finer k-mesh than the energies' moved an energy of adsorption by up to 0.006 eV (0.5%), a wider cell (where the site was the same) by 0.01 eV (1.0%), and more held layers by 0.03 eV (2.5%), where the percentages are of those energies' mean size.", "method": "Plane-wave PAW DFT in our DFT code. rev-vdW-DF2 made the structures and vibrations, from starts that learned potentials proposed, and r²SCAN+rVV10, optB88-vdW and RPBE are single points on those structures. optB88-vdW is close kin to rev-vdW-DF2, so their agreement shows little, and RPBE has no dispersion, so it binds large fragments too weakly. A star marks what is adsorbed. Each fragment is alone in its cell on a clean face, where a film that grows is crowded and rough. Energies are electronic, with no zero-point energy unless they say so. The slab is Nb27Si60, with its lowest 45 atoms held, in a cell of 1.53 nm² by 22.5 Å, with a dipole correction. Its k-mesh is 2×2 shifted for structures and 3×3 shifted for energies, which are extrapolated from a Gaussian smearing of 0.2 eV. Each energy had a search for lower electronic states. rev-vdW-DF2's also tested for a magnet, and the other methods have spin only where it found one. Wavenumbers are with the slab held still, so by the reduced mass the stretch of a bond to one of its atoms is too low, by up to about half where that atom is much the lighter. Reactants and products are each at their lowest found, and apart, from runs that aren't among those timed here. For a metal complex that any cycle doses, a whole silane, H2, O2, O3 and N2O, that is only among the forms in which it lands from the gas. Free molecules and solids were relaxed in rev-vdW-DF2 too, in cells and meshes of their own, and each method has one cutoff for them and the slab. Atoms count as bonded within 1.22 times the sum of their covalent radii plus 0.1 Å, and hollows of different stacking aren't told apart.", "search": "The learned potential PET-MAD began 18 scans and 40 guesses with the bonds half made, and refined the lowest, which it also tried at 24 other places. DFT tried 3 of the lowest paths, and a lower one may exist. Moves between sites and conformers are taken to be faster than the step. One calculator jumped between all these structures, which is the likely cause of any warning on its trajectory's energy.", "known_errors": ["Against 15 barriers of small molecules on Ru, Rh, Ir and NiAl, derived from measurements (three are those of functionals that match molecular beams, one of them RPBE), the mean absolute error was 0.41 eV (46% of the mean size) in rev-vdW-DF2, 0.50 (55%) in r²SCAN+rVV10, 0.35 (39%) in optB88-vdW and 0.16 (18%) in RPBE. On average rev-vdW-DF2 put the 7 from the gas 0.56 eV (77%) too low, the 5 splittings on the surface 0.29 eV (31%) too low and the 3 recombinations 0.28 eV (22%) too high. In rev-vdW-DF2, 29 differences between them of over 0.2 eV (0.87 on average) were 58% off, and 86% had the right sign. So rev-vdW-DF2 missed our pass mark (0.2 eV and 25%, with differences under 50% off and 85% right in sign). RPBE met it. Trends between faces are barely tested. No measured case had a halogen, a precursor or a large ligand, or was on Mo or a silicide.", "A random 162 steps were searched again on PET-MAD alone, about three times as hard and from another seed. In rev-vdW-DF2 its top was over 0.1 eV lower (about 14% of a typical barrier) in 24, and that much higher in 11. Only 10 of the lower ones were converged saddles that lead to the products, and those were at most 0.5 eV lower.", "As a test of the program alone, VASP made r²SCAN+rVV10 single points on the same structures for 1099 steps of smaller fragments without spin. Its barriers differed from our DFT code's by a mean 0.004 eV (0.6% of their mean size), and by at most 0.03."], "outcome": "The top is a saddle that was converged on DFT's forces, with a negative curvature along its mode. DFT relaxations from its two sides gave the structures before and after it. Those could stop at 0.05 eV/Å, so either may be a shelf and no true minimum.", "top_above_the_reactants_eV": {"rev-vdW-DF2": 0.03, "r²SCAN+rVV10": 0.04, "optB88-vdW": 0.05, "RPBE": 0.04, "range": "0.02 eV, of values near zero (0.02 eV without RPBE)"}, "top_above_the_free_molecule_eV": {"rev-vdW-DF2": -0.82, "r²SCAN+rVV10": -0.87, "optB88-vdW": -0.64, "RPBE": -0.18, "range": "0.69 eV, 110% of their mean size (0.23 eV without RPBE)", "signs": "agree"}, "reaction_energy_eV": {"rev-vdW-DF2": -0.51, "r²SCAN+rVV10": -0.61, "optB88-vdW": -0.59, "RPBE": -0.5, "range": "0.11 eV, 20% of their mean size (0.10 eV without RPBE)", "signs": "agree"}, "rates": {"about": "By transition-state theory, at kT/h over the highest in free energy of the top and the two sides, with no tunnelling, diffusion or count of equivalent paths. Where two fragments meet, a constant is per site, and is to be multiplied by both coverages. The adsorbate's atoms vibrate harmonically on a rigid slab, with imaginary modes and those under 50 cm⁻¹ raised to that, which understates the entropy of what is loosely bound.", "°C": [200, 300, 400], "forward": {"rev-vdW-DF2_zero_point_change_to_the_top_eV": -0.06, "rev-vdW-DF2_prefactor_over_the_top_at_300_°C_per_s": "9.1e+12", "log10_rate_constant_per_s": {"rev-vdW-DF2": [13.0, 13.1, 13.1], "r²SCAN+rVV10": [13.0, 13.1, 13.1], "optB88-vdW": [13.0, 13.0, 13.1], "RPBE": [13.0, 13.1, 13.1], "range": [0.0, 0.1, 0.0], "range_without_RPBE": [0.0, 0.1, 0.0]}}, "backward": {"rev-vdW-DF2_zero_point_change_to_the_top_eV": -0.06, "rev-vdW-DF2_prefactor_over_the_top_at_300_°C_per_s": "7.4e+12", "log10_rate_constant_per_s": {"rev-vdW-DF2": [7.5, 8.5, 9.2], "r²SCAN+rVV10": [6.4, 7.6, 8.5], "optB88-vdW": [6.6, 7.8, 8.6], "RPBE": [7.5, 8.6, 9.3], "range": [1.1, 1.0, 0.8], "range_without_RPBE": [1.1, 0.9, 0.7]}}, "from_the_gas": {"about": "Of an ideal gas that is trapped at every collision, and then either leaves or takes this step, on 15 sites a nm².", "collisions_per_site_and_s_at_10_Pa": [14000.0, 13000.0, 12000.0], "log10_chance_per_collision": {"rev-vdW-DF2": [0.0, 0.0, 0.0], "r²SCAN+rVV10": [0.0, 0.0, 0.0], "optB88-vdW": [0.0, 0.0, 0.0], "RPBE": [-1.1, -1.4, -1.5], "range": [1.1, 1.4, 1.5], "range_without_RPBE": [0.0, 0.0, 0.0]}}}, "in_rev-vdW-DF2": {"apart": {"SiH4*": "Si to 2 Nb and 1 Si; H to 1 Nb (×2)", "H*": "H to 1 Nb and 1 Si", "SiH3*": "Si to 1 Nb and 1 Si; H to 1 Nb"}, "along_the_path": {"before": {"eV_against_the_top_on_the_structures_mesh": -0.03, "parting_Si1–H4_Å": 1.73, "bonded": "Si to 2 Nb and 1 Si; H to 1 Nb (×2)"}, "top": {"eV_against_the_top_on_the_structures_mesh": 0.0, "parting_Si1–H4_Å": 1.98, "bonded": "Si to 2 Nb and 1 Si; H to 1 Nb (×2)"}, "after": {"eV_against_the_top_on_the_structures_mesh": -0.31, "parting_Si1–H4_Å": 2.88, "bonded": "Si to 2 Nb and 1 Si; H to 1 Nb; H to 1 Nb and 1 Si"}}, "at_the_top": {"bonds_to_the_slab_Å": {"Si1–Nb(s)": [2.64, 2.83], "Si1–Si(s)": [2.7], "H3–Nb(s)": [1.96], "H4–Nb(s)": [1.87]}, "own_bonds_Å": {"Si1–H2": 1.51, "Si1–H3": 1.64, "Si1–H5": 1.5}, "bader_charge_e": -0.56, "bader_charges_e": {"Si1": 1.69, "H2": -0.64, "H3": -0.6, "H4": -0.37, "H5": -0.63}, "work_function_eV": {"clean": 4.98, "with_it": 4.88}, "d_band_centre_of_the_bonded_atoms_when_clean_eV": 0.62, "largest_move_of_a_slab_atom_Å": 0.14, "wavenumbers_cm-1": "500i 146 175 271 421 443 556 672 720 900 1257 1435 1502 2036 2080", "structure_Å": "Si1 0.00 0.00 1.28; H2 -1.23 -0.50 2.00; H3 0.86 -1.40 1.27; H4 -0.39 1.83 0.63; H5 0.84 0.65 2.34; Nb(s) -0.20 1.13 -1.09; Nb(s) 1.15 -1.73 -0.64; Si(s) 2.26 0.68 -0.03"}}, "run_times": ["a search for a fragment's poses with the learned potential PET-MAD (92 atoms): 183 s on 16 vCPUs (AMD EPYC).", "a search for a step's saddles with the learned potential PET-MAD (92 atoms): 335 s on 16 vCPUs (AMD EPYC).", "rev-vdW-DF2 search for a saddle and its ends in our DFT code, with the learned potential PET-MAD choosing the steps (92 atoms): 616 s on 16 vCPUs (AMD EPYC).", "rev-vdW-DF2 relaxation of a slab in our DFT code (87 atoms): 33 s on 16 vCPUs (AMD EPYC).", "rev-vdW-DF2 single point on a slab in our DFT code, with a search for lower electronic states, 3 runs (87 to 92 atoms): 16 to 177 s each on 16 vCPUs (AMD EPYC).", "r²SCAN+rVV10 single point on a slab in our DFT code, with a search for lower electronic states, 2 runs (87 to 92 atoms): 103 to 126 s each on 16 vCPUs (AMD EPYC).", "optB88-vdW single point on a slab in our DFT code, with a search for lower electronic states, 2 runs (87 to 92 atoms): 32 to 36 s each on 16 vCPUs (AMD EPYC).", "RPBE single point on a slab in our DFT code, with a search for lower electronic states, 2 runs (87 to 92 atoms): 25 to 31 s each on 16 vCPUs (AMD EPYC).", "rev-vdW-DF2 force constants of an adsorbate by finite differences in our DFT code (92 atoms): 282 s on 16 vCPUs (AMD EPYC)."]}